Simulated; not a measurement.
{"material": "Pnma TiSi(001) on R-3m PdCoO₂(0001)", "family": "joints between two conductors", "design": {"substrate": "PdCoO2", "film": "TiSi", "fit": 1}, "method": "One abrupt interface between two stoichiometric slabs in vacuum, at 0 K, with the film strained to the substrate. Indices are on the axes of each space group's standard setting. Each crystal was relaxed beforehand in r²SCAN+rVV10 in VASP. The learned potential PET-MAD ranked its faces and endings, and with D3 chose the arrangement, and but for magnetic metals and some other magnets set the film's thinning and inner displacements and each slab's far face, which DFT holds as they are. r²SCAN+rVV10 in our DFT code (PAW, 480 eV, dipole correction) relaxed up to 6 Å on each side of the interface, and the same atoms of each slab alone, for up to three pairs of endings. The values are those of the pair with the highest work of separation less the cost of its two cuts, which is the potential's less what the bare slabs gain in DFT.", "check_against_measurements": {"summary": "The works were compared with published values for 30 pairs. The 6 pairs of solid elements, whose values rest on estimated surface energies, were 0.27 J/m² off (root mean square), but the 24 of a metal on a carbide, nitride or boride, mostly measured as liquid drops and then raised by 28% (the median by which the solid metals' calculated surface energies exceed their liquids' measured surface tensions), were 1.3 J/m² too high on average, and their differences hardly beat predicting none (1.15 against 1.26 J/m²). The work functions of 41 faces, nearly all of elements, were 0.31 eV off, and 0.11 eV too low on average. Works between other compounds, and the distance, are unchecked. About a fifth of the library was added after this comparison: most of its magnets, ordered alloys and semimetals, every crystal of over 24 atoms, and those with Pr, Nd or a noble gas.", "properties": {"work of separation": {"bar": "missed, with an error in a change of 1.18 J/m², against a bar of 0.45 and 1.44 for predicting no change", "least_change_taken_as_resolved": "1.45 J/m²"}, "contact potential": {"bar": "missed, with an error in a change of 0.41 eV, against a bar of 0.30 and 0.82 for predicting no change", "least_change_taken_as_resolved": "0.45 eV"}}}, "warnings": ["Nothing tests how far the two crystals would react in time, or whether this interface could be grown. Other faces, endings or oxygen contents can give very different values."], "caution": "Some of these results are doubtful; see the notes after them.", "substrate": {"formula": "PdCoO2", "space_group": "R-3m", "lattice_lengths_A": [2.817, 2.817, 17.74], "face": "(0001)", "cells_in_the_ending": 1, "outer_planes_before_relaxing": "Pd, O at 2.0 Å, Co at 3.0 Å", "on_the_relaxed_bare_face": "each element's outermost atom lies at a depth of 0.0 Å for Pd, 2.0 Å for O and 3.0 Å for Co", "bare_work_function_eV": 4.52}, "film": {"formula": "TiSi", "space_group": "Pnma", "lattice_lengths_A": [6.5, 3.627, 4.988], "face": "(001)", "cells_in_the_ending": 1, "outer_planes_before_relaxing": "TiSi, TiSi at 1.2 Å, TiSi at 2.5 Å", "on_the_relaxed_bare_face": "each element's outermost atom lies at a depth of 0.0 Å for Si and 0.1 Å for Ti", "note": "The lattice lengths are the unstrained crystal's, and the bare levels the strained film's.", "bare_work_function_eV": 3.98}, "fit": "2 cells of TiSi(001) on 7 of PdCoO₂(0001), with [010] along [41-50], in 48.1 Å² and 96 atoms; the film is strained by +2.8% and −0.7% in the plane and −0.4% along its normal", "values": {"work_of_separation_J_per_m2": 4.91, "shortest_distance_across_A": 2.27, "contact_potential_eV": -0.54}, "standard_errors": {}, "definitions": {"work_of_separation_J_per_m2": "The energy to part the interface into two relaxed slabs, with the film still strained.", "shortest_distance_across_A": "The shortest distance between an atom of the substrate and one of the film.", "contact_potential_eV": "The film's work function less the substrate's, on the bare faces that join."}, "search": ["the learned potential PET-MAD, with D3's dispersion, relaxed 32 placings of 2 pairs of endings, and has a work of separation of 4.89 J/m² for this one", "PdCoO₂ ends, before relaxing and in one cell of its face, in Pd, O at 2.0 Å, Co at 3.0 Å", "TiSi ends, before relaxing and in one cell of its face, in TiSi, TiSi at 1.2 Å, TiSi at 2.5 Å"], "other_endings": ["in the same DFT with PdCoO₂ ending in O, Co at 1.0 Å, O at 1.9 Å, which ranks 1.37 J/m² behind: contact potential −3.91 eV and work of separation 3.52 J/m², with a bare work function of 7.89 eV for PdCoO₂ and Si–O nearest across (its joined cell's furthest atom, of Si, moved 0.71 Å)"], "bonding": "shortest distance across 2.27 Å (Si–Pd, the film's atom first); contacts within 1.17 times their covalent radii and 0.7 Å of both atoms' shortest: Si–Pd 20.8 per nm² at 2.27–2.54 Å, Ti–Pd 18.7 per nm² at 2.38–3.01 Å", "structure": {"cell_A": [[-1.409, 7.319, 0.0], [-5.634, -4.879, 0.0], [0.0, 0.0, 35.84]], "symbols": "O Co O Pd O Co O Pd O Co O Pd O Co O Pd O Co O Pd O Co O Pd O Co O Pd O Co O Pd O Co O Pd O Co O Pd O Co O Pd O Co O Pd O Co O Pd O Co O Pd Ti Si Si Ti Ti Si Si Ti Ti Si Si Ti Ti Si Si Ti Ti Si Si Ti Ti Si Si Ti Ti Si Si Ti Ti Si Si Ti Ti Si Si Ti Ti Si Si Ti", "substrate_atoms": 56, "positions_from_the_learned_potential_A": [[-2.82, -1.62, 6.64], [-4.23, -0.81, 7.5], [-5.63, 0.01, 8.49], [-5.63, 0.0, 10.45], [-5.64, 0.01, 12.44], [-2.81, -1.63, 13.38], [-4.22, -0.82, 14.28], [-4.2, -0.83, 16.31], [-4.22, 0.82, 6.64], [-5.63, 1.63, 7.5], [-5.63, -4.87, 8.49], [-5.63, -4.88, 10.45], [-7.04, 2.43, 12.46], [-4.23, 0.82, 13.38], [-5.64, 1.62, 14.39], [-5.66, 1.6, 16.59], [-1.41, 0.82, 6.64], [-2.82, 1.63, 7.5], [-4.22, 2.45, 8.49], [-4.22, 2.44, 10.45], [-4.23, 2.45, 12.44], [-1.41, 0.81, 13.4], [-2.83, 1.63, 14.32], [-2.73, 1.54, 16.4], [-2.82, 3.26, 6.64], [-4.23, 4.07, 7.5], [-4.22, -2.43, 8.49], [-4.22, -2.44, 10.45], [-4.22, -2.45, 12.43], [-2.8, 3.26, 13.39], [-4.21, 4.07, 14.33], [-4.29, 3.99, 16.4], [-5.63, 3.26, 6.64], [-5.63, -3.25, 7.5], [-1.41, 2.45, 8.49], [-1.41, 2.44, 10.45], [-1.41, 2.43, 12.44], [-5.64, 3.25, 13.41], [-5.65, -3.24, 14.35], [-5.73, -3.06, 16.47], [-5.63, -1.62, 6.64], [-1.41, 4.07, 7.5], [-2.82, 4.89, 8.49], [-2.81, 4.88, 10.45], [-2.8, 4.88, 12.44], [-5.65, -1.62, 13.39], [-1.41, 4.06, 14.36], [-1.61, 4.13, 17.34], [-1.41, 5.7, 6.64], [-1.41, -0.81, 7.5], [-2.82, 0.01, 8.49], [-2.81, 0.0, 10.45], [-2.81, 0.0, 12.44], [-1.41, 5.68, 13.43], [-1.4, -0.82, 14.38], [-1.38, -0.75, 16.55], [-0.55, 2.66, 29.11], [-1.83, 0.51, 29.2], [-5.63, 3.58, 28.28], [-2.79, -1.57, 28.08], [-0.91, 0.69, 26.77], [-5.13, -2.02, 26.74], [-1.98, -1.41, 25.67], [-4.8, 3.74, 25.63], [-6.0, -2.18, 24.33], [-1.78, 0.52, 24.27], [-5.65, 3.57, 23.21], [-2.83, -1.58, 23.16], [-0.9, 0.69, 21.85], [-5.14, -2.01, 21.81], [-1.97, -1.35, 20.75], [-4.83, 3.74, 20.68], [-6.01, -2.21, 19.43], [-1.71, 0.61, 18.61], [-4.47, -3.79, 18.2], [-2.91, -1.73, 18.34], [-1.25, 6.32, 29.11], [-2.54, 4.17, 29.2], [-4.93, -0.08, 28.28], [-3.5, 2.09, 28.08], [-1.62, 4.35, 26.77], [-5.84, 1.64, 26.74], [-2.68, 2.24, 25.67], [-4.09, 0.08, 25.63], [-6.7, 1.47, 24.33], [-2.48, 4.18, 24.27], [-4.94, -0.09, 23.21], [-3.54, 2.08, 23.16], [-1.63, 4.34, 21.89], [-5.85, 1.63, 21.78], [-2.65, 2.19, 20.76], [-4.12, 0.07, 20.63], [-6.75, 1.46, 19.35], [-2.49, 4.18, 19.5], [-5.03, -0.08, 18.26], [-3.74, 2.26, 18.41]], "relaxed_positions_A": [[-2.82, -1.62, 6.64], [-4.23, -0.81, 7.5], [-5.63, 0.01, 8.49], [-5.63, 0.0, 10.45], [-5.64, 0.0, 12.44], [-2.81, -1.63, 13.39], [-4.23, -0.82, 14.31], [-4.22, -0.82, 16.37], [-4.22, 0.82, 6.64], [-5.63, 1.63, 7.5], [-5.63, -4.87, 8.49], [-5.63, -4.88, 10.45], [-7.04, 2.44, 12.46], [-4.23, 0.82, 13.39], [-5.63, 1.62, 14.42], [-5.66, 1.6, 16.65], [-1.41, 0.82, 6.64], [-2.82, 1.63, 7.5], [-4.22, 2.45, 8.49], [-4.22, 2.44, 10.45], [-4.24, 2.44, 12.44], [-1.41, 0.81, 13.4], [-2.83, 1.64, 14.32], [-2.77, 1.55, 16.39], [-2.82, 3.26, 6.64], [-4.23, 4.07, 7.5], [-4.22, -2.43, 8.49], [-4.22, -2.44, 10.45], [-4.22, -2.45, 12.44], [-2.8, 3.26, 13.39], [-4.21, 4.07, 14.35], [-4.29, 4.0, 16.44], [-5.63, 3.26, 6.64], [-5.63, -3.25, 7.5], [-1.41, 2.45, 8.49], [-1.41, 2.44, 10.45], [-1.41, 2.43, 12.44], [-5.64, 3.25, 13.42], [-5.65, -3.24, 14.37], [-5.72, -3.07, 16.5], [-5.63, -1.62, 6.64], [-1.41, 4.07, 7.5], [-2.82, 4.89, 8.49], [-2.81, 4.88, 10.45], [-2.8, 4.89, 12.44], [-5.65, -1.63, 13.39], [-1.41, 4.05, 14.37], [-1.59, 4.14, 17.45], [-1.41, 5.7, 6.64], [-1.41, -0.81, 7.5], [-2.82, 0.01, 8.49], [-2.81, 0.0, 10.45], [-2.82, 0.0, 12.44], [-1.4, 5.67, 13.43], [-1.41, -0.83, 14.37], [-1.39, -0.8, 16.49], [-0.57, 2.66, 29.25], [-1.85, 0.51, 29.34], [-5.65, 3.57, 28.42], [-2.81, -1.57, 28.22], [-0.93, 0.68, 26.91], [-5.15, -2.02, 26.88], [-2.0, -1.42, 25.81], [-4.82, 3.73, 25.77], [-6.02, -2.19, 24.47], [-1.8, 0.52, 24.4], [-5.67, 3.57, 23.35], [-2.84, -1.59, 23.28], [-0.94, 0.68, 21.98], [-5.16, -2.03, 21.92], [-1.99, -1.35, 20.84], [-4.84, 3.72, 20.78], [-5.98, -2.22, 19.54], [-1.44, 0.74, 18.25], [-4.42, -3.77, 18.28], [-2.88, -1.67, 18.41], [-1.27, 6.31, 29.25], [-2.56, 4.17, 29.34], [-4.95, -0.09, 28.42], [-3.52, 2.09, 28.22], [-1.63, 4.34, 26.91], [-5.86, 1.64, 26.88], [-2.7, 2.24, 25.81], [-4.11, 0.07, 25.77], [-6.72, 1.47, 24.47], [-2.5, 4.18, 24.4], [-4.96, -0.09, 23.35], [-3.55, 2.09, 23.29], [-1.66, 4.34, 22.02], [-5.88, 1.62, 21.89], [-2.65, 2.19, 20.86], [-4.15, 0.06, 20.76], [-6.75, 1.48, 19.45], [-2.49, 4.18, 19.6], [-4.99, -0.07, 18.37], [-3.68, 2.23, 18.48]], "largest_force_eV_per_A": 0.031}, "notes_on_the_results": {"warnings": ["The joined cell has rearranged, moving an atom of Si in TiSi by 1.3 Å, and another search could end elsewhere.", "The crystals have begun to react or mix, and the values include that. These atoms have lost at least half of their shortest bonds to their own crystal, and are bonded to the other: 1 Pd of PdCoO₂ (from O to Si)."]}, "run_times": ["structure search with the learned potential PET-MAD and D3 (96 atoms): 176 s on 16 vCPUs (AMD EPYC).", "r²SCAN+rVV10 relaxation of a slab in our DFT code, 5 runs (40 to 96 atoms): 104 to 735 s each on 16 vCPUs (AMD EPYC, Intel Xeon).", "r²SCAN+rVV10 single point of a slab in our DFT code, 5 runs (40 to 96 atoms): 37 to 522 s each on 16 vCPUs (AMD EPYC, Intel Xeon)."]}